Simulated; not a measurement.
{"property": "adsorption energy", "adsorbate": "SiMe2Cl2", "adsorbate_name": "dichlorodimethylsilane", "adsorbate_formula": "C2H6Cl2Si", "surface": "bare NiAl(110)", "series": ["Adsorption of the methylchlorosilanes on bare NiAl(110), changing the number of Cl", "Adsorption of SiMe2Cl2 on bare silicides and aluminides, changing the compound"], "definition": "The energy of the slab with one adsorbate, less those of the relaxed clean slab and the free adsorbate, so that a negative one means binding. It has no zero-point, thermal or spin–orbit term.", "method": "Plane-wave PAW DFT, with a dipole correction and Gaussian smearing of 0.2 eV, extrapolated to none. r²SCAN+rVV10 relaxed the slabs at a cutoff of 570 eV with a shifted 2×2 mesh, and their energies are single points with a Γ-centred 3×3 mesh. rev-vdW-DF2 and vdW-DF2 each relaxed the lowest structure and its references again, with no search of its own (so a looser form may be lower in it) and with the slab scaled to its own lattice, at 510 eV (570 for vdW-DF2). The free adsorbate is in a box, at Γ with 0.01 eV of smearing, relaxed from a conformer that the learned potential OrbMol chose. The DFT code's cutoffs are the middle of a smooth edge, and its single points have its search for lower electronic states. The slab's runs have no spin.", "slab": "The slab was cut from the bulk crystal, with 4 atomic layers. The lowest 2 are held at the bulk's places. Its cell has 32 Ni and 32 Al, and one adsorbate on one side, which is 1.08 per nm².", "search": "The learned potential PET-MAD with D3 and another learned potential proposed poses from 240 starts and 48 further moves. DFT took a few steps in 13 trials, and went on to relax 7. The search was for the whole molecule, and didn't look for its reactions, whose products may lie much lower. Starts were put in contact, so a barrier may lie between the gas and a structure here.", "known_errors": "Against 16 measured energies of NH₃ and small organic molecules on Cu, Ag, Au and Pt, r²SCAN+rVV10 failed our check. It missed them by 0.22 eV on average (31% of their mean), always binding too strongly, and changes between like cases by 0.22 eV (42%). The other methods' errors in the energies were 11% in rev-vdW-DF2, 34% in vdW-DF2 and 55% in RPBE (4 cases). None of those adsorbates had Cl or Si. Against the RPA on its own structures, on Cu, Ru, Mo and TiN, r²SCAN+rVV10 bound molecules more strongly by 0.42 eV on average (44%, in 38 cases), and atoms and radicals by 0.45 eV (12%, in 17). rev-vdW-DF2 did so by 21% and 13%. In 70 random cases, two searches that were at least as thorough as this one differed by over 0.05 eV in five (by up to 1.2 eV, or about 50%), and in a sixth only one of them found a minimum with the molecule whole. So a lower structure is missed in a few per cent or more. In 25 cases, 1.3 to 2 times the area moved the energy by 0.02 eV on average (1%), and 0.19 at most. On ten metallic faces two more held layers moved CO's and O's energies by 0.06 eV on average (2%), and by 0.13 at most.", "adsorption_energy_eV": {"r²SCAN+rVV10": -0.43, "rev-vdW-DF2": -0.41, "vdW-DF2": -0.38}, "agreement": "The 3 functionals agree on the sign. They span 0.05 eV, or 12% of r²SCAN+rVV10's value.", "lower_product_from_another_start": {"about": "So in r²SCAN+rVV10 the whole adsorbate is at best metastable. The barrier to this wasn't calculated and may be high, and other products may lie lower.", "binding": "It is split into C2H6ClSi (bonded to the surface's Al and Ni) and Cl (bonded to the surface's Al and Ni). Within the adsorbate 1 Si–Cl bond opened.", "energy_from_the_same_zero_eV": {"r²SCAN+rVV10": -1.19, "rev-vdW-DF2": -1.09, "vdW-DF2": -0.47}}, "in_r²SCAN+rVV10": {"geometry": {"about": "A bond here is a distance within 0.4 Å of the sum of two covalent radii, or 0.3 Å with H.", "binding": "No atom of it is within bonding distance of the surface, and it has no ordinary hydrogen bond.", "pair_that_comes_nearest_to_a_bond_ang": {"adsorbate Cl to surface Al": 3.26}, "height_of_its_lowest_Cl_over_the_outermost_Al_and_Ni_ang": 3.34, "its_most_changed_bonds_free_and_adsorbed_ang": {"Si–Cl": [[2.058, 2.082], [2.059, 2.055]]}, "largest_move_in_the_slab_but_for_H_ang": {"Al": 0.02}, "shortest_distance_to_its_periodic_images_ang": 6.1}, "parts_of_the_energy_eV": {"straining_the_slab": 0.0, "straining_the_adsorbate": 0.0, "between_its_periodic_images_without_the_slab": -0.01, "joining_the_two_in_those_shapes": -0.42}, "rVV10's_term_within_the_whole_eV": -0.3, "bader_charges_e": {"net_on_the_adsorbate's_atoms": -0.05}, "dipole_of_the_free_adsorbate_debye": 2.35, "work_function_clean_and_covered_eV": [4.87, 4.94], "other_relaxed_structures": [{"binding": "No atom of it is within bonding distance of the surface, and it has no ordinary hydrogen bond.", "energy_from_the_same_zero_eV": -0.4}], "structure": {"about": "In Å, from the slab's nearest atom, with z along the outward normal.", "cell_ang": [[11.43, 0.0, 0.0], [-5.715, 8.082, 0.0], [0.0, 0.0, 27.0]], "adsorbate": ["Si -1.33 -0.71 4.43", "C -2.88 0.19 4.00", "H -2.91 1.17 4.50", "H -2.93 0.34 2.92", "H -3.76 -0.38 4.31", "C 0.23 0.16 3.98", "H 0.27 0.33 2.90", "H 1.11 -0.42 4.26", "H 0.29 1.13 4.48", "Cl -1.35 -2.53 3.43", "Cl -1.31 -1.14 6.44"], "nearest_atoms_of_the_slab": ["Ni 0.00 0.00 0.00", "Ni -2.85 0.00 0.00", "Al -1.43 -2.02 0.22", "Al 1.43 2.02 0.19", "Al -4.28 2.02 0.19", "Al -1.43 2.02 0.19", "Al 1.43 -2.02 0.19", "Al -4.28 -2.02 0.19", "Ni 2.86 0.00 0.00", "Ni 0.01 -4.04 -0.01"]}}, "as_the_other_functionals_relaxed_it": {"rev-vdW-DF2": {"lattice_longer_by_percent": 0.8, "distance_from_its_Cl_to_Al_ang": 3.21}, "vdW-DF2": {"lattice_longer_by_percent": 2.8, "distance_from_its_Cl_to_Al_ang": 3.61}}, "orbital_levels_from_the_vacuum_eV": {"about": "An empty level within 1.2 eV of the vacuum is left out.", "r²SCAN+rVV10": {"free_adsorbate": {"highest_filled": -7.6}}}, "runs_below": "They are those on the slab with its adsorbate, and any that ran out of memory. The references' had like inputs, and are left out with their warnings. The first steps were stopped after six on purpose, which the DFT code can call a failure.", "run_times": ["relaxations with a learned potential, and not DFT (75 atoms): 40 s on one shared H100.", "search for poses with the learned potential PET-MAD-S 1.6.0 and D3 (75 atoms): 595 s on 16 vCPUs (Intel Xeon).", "r²SCAN+rVV10 first steps from several poses in the DFT code, 4 runs (75 atoms): 241 to 943 s each on 8 vCPUs (AMD EPYC, Intel Xeon).", "r²SCAN+rVV10 relaxation, 4 runs (75 atoms): 49 to 394 s each on 8 vCPUs (AMD EPYC, Intel Xeon).", "r²SCAN+rVV10 single point, 5 runs (75 atoms): 257 to 891 s each on 8 vCPUs (AMD EPYC, Intel Xeon).", "rev-vdW-DF2 relaxation, 2 runs (75 atoms): 141 to 283 s each on 8 vCPUs (AMD EPYC, Intel Xeon).", "rev-vdW-DF2 single point, 2 runs (75 atoms): 57 to 73 s each on 8 vCPUs (AMD EPYC).", "vdW-DF2 relaxation, 2 runs (75 atoms): 285 to 501 s each on 8 vCPUs (AMD EPYC, Intel Xeon).", "vdW-DF2 single point, 2 runs (75 atoms): 138 to 156 s each on 8 vCPUs (Intel Xeon)."]}